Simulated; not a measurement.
{"material": "amorphous Si₈₀B₂₀ oxynitride with 53% N", "nominal_atomic_percent": {"B": 7.99, "N": 31.82, "O": 28.21, "Si": 31.97}, "how_its_cells_were_made": "The learned potential PET-MAD-S 1.6 cooled 6 melts of about 100 atoms (starting temperature 4000 to 4300 K) at 110 to 120 K/ps, with its pressure corrected to DFT's, to 45% of their starting temperature, and then to 300 K in a few ps. VASP, in r²SCAN+rVV10 without spin, then relaxed each glass's atoms and volume at 0 K. Springs kept the hot anions from pairing. So fast a quench leaves more disorder than a real glass has, and the composition may really crystallise or unmix.", "caution": "Some of these results are doubtful; see the notes after them.", "cell": "Number 3 of 6. One cell's values scatter about the glass's.", "atoms_in_the_cell": {"B": 8, "N": 32, "O": 28, "Si": 32}, "structure": {"method": "A learned potential's quench, last relaxed in r²SCAN+rVV10 by our DFT code.", "cubic_cell_side_angstrom": 10.548, "positions_angstrom": {"B": [[4.95, 7.84, 7.31], [3.91, 10.37, 0.32], [1.68, 0.49, 0.69], [9.22, 7.98, 7.46], [5.14, 8.81, 4.91], [5.64, 4.69, 8.64], [6.54, 3.0, 5.14], [2.4, 9.46, 9.58]], "N": [[2.76, 6.93, 3.75], [3.04, 0.68, 1.1], [3.92, 7.26, 10.25], [9.54, 3.45, 2.1], [8.44, 7.11, 8.31], [4.5, 4.11, 7.77], [0.64, 1.49, 0.54], [2.25, 5.43, 8.71], [8.06, 0.49, 4.39], [7.52, 3.86, 4.98], [3.25, 1.61, 3.77], [2.27, 8.39, 8.65], [8.91, 0.46, 1.68], [0.46, 5.74, 2.32], [0.5, 7.39, 4.67], [5.03, 8.38, 3.53], [5.25, 4.76, 10.14], [4.97, 9.53, 0.68], [9.2, 8.57, 0.17], [7.39, 0.64, 7.12], [5.73, 1.99, 5.26], [9.24, 0.74, 9.43], [5.38, 10.18, 5.25], [8.87, 5.73, 0.46], [1.4, 9.75, 0.04], [0.9, 6.98, 10.48], [0.19, 1.4, 3.51], [5.24, 0.6, 2.75], [6.48, 7.31, 10.45], [6.88, 4.9, 8.22], [1.13, 0.28, 7.97], [0.87, 2.71, 8.41]], "O": [[7.11, 3.47, 1.02], [9.5, 2.22, 5.87], [10.1, 4.48, 4.6], [7.65, 5.41, 2.91], [3.56, 10.19, 9.54], [0.81, 8.4, 2.15], [1.6, 2.05, 5.75], [2.11, 8.67, 6.16], [7.11, 9.27, 2.22], [4.6, 2.96, 1.6], [5.41, 8.72, 8.26], [9.2, 4.73, 6.98], [1.59, 3.55, 3.37], [10.4, 10.13, 5.44], [4.77, 6.1, 1.91], [2.59, 5.91, 6.16], [8.86, 8.22, 6.16], [10.39, 8.53, 7.86], [7.47, 6.25, 5.75], [9.14, 8.8, 3.55], [3.42, 1.71, 7.61], [0.67, 4.31, 0.02], [5.38, 2.24, 9.66], [5.38, 5.72, 4.29], [4.49, 6.64, 7.74], [2.97, 3.09, 9.81], [4.95, 7.93, 5.93], [7.18, 10.19, 9.88]], "Si": [[4.1, 2.73, 8.68], [2.09, 7.23, 5.34], [8.19, 7.13, 10.09], [5.61, 3.33, 0.37], [5.23, 8.41, 9.89], [9.89, 8.61, 4.97], [1.14, 7.11, 3.08], [3.46, 5.43, 7.47], [7.8, 0.47, 8.61], [6.79, 0.53, 5.63], [9.15, 3.79, 5.69], [0.37, 8.46, 0.56], [10.07, 1.76, 1.88], [1.29, 9.15, 7.52], [8.27, 10.05, 2.99], [1.81, 1.7, 7.32], [8.22, 4.53, 1.6], [5.52, 9.53, 2.3], [5.13, 6.24, 0.34], [4.44, 6.74, 3.36], [1.68, 2.12, 4.13], [0.06, 5.68, 0.63], [8.65, 10.2, 0.18], [4.72, 0.93, 4.36], [7.91, 5.74, 7.33], [1.66, 3.94, 9.35], [9.69, 0.95, 4.85], [3.96, 1.59, 2.17], [0.15, 4.29, 3.12], [0.3, 1.29, 9.27], [2.36, 6.94, 9.54], [6.98, 5.46, 4.42]]}}, "density": {"method": "The volume that VASP's r²SCAN+rVV10 gave after the learned potential's quench.", "known_error": "It was 4% from the measured density (root mean square) in 45 oxide glasses and dense films.", "g_per_cm3": 2.66}, "thermal_conductivity": {"method": "Calculated by the harmonic theory of Allen and Feldman, in r²SCAN+rVV10 without spin, by our plane-wave PAW DFT code. That relaxed the cell's atoms again at its volume, to 0.003 eV/Å, and found its force constants by perturbation theory, at 500 eV and Γ. They were interpolated to 4×4×4 wavevectors, with the long-ranged forces of the Born charges. A mode's diffusivity sums its couplings to the others by the heat flux, and we gave that sum's delta function a Gaussian's standard deviation of 1.8 meV, which is four spacings of the lower half of the modes. The modes have Bose–Einstein statistics, and the structure is frozen at every temperature. Anharmonicity, the long free paths of sound waves, any electrons' heat and a film's interfaces are left out.", "known_error": "It usually reads low, and it failed its check on films. For about 55 bulk oxide glasses at room temperature, it gave a median 0.8 of the measured value, and 0.65 to 1.1 for eight in ten. About a quarter of those were measured as diffusivities, which we multiplied by our own heat capacities. For 19 oxide and nitride films the median was 0.8 too, but that range was 0.5 to 1.6, and it predicted the changes between one laboratory's films no better than assuming none. In–Zn and In–Ga–Zn oxides read 0.45 to 0.75, and no oxide of Hf or Zr could be checked. Other temperatures are nearly unchecked, and the cold values can be much lower still, as Si₃N₄'s was at 100 K.", "at_300_k_w_per_m_k": 1.1, "along_x_y_and_z_at_300_k_w_per_m_k": [1.11, 0.965, 1.22], "by_temperature_w_per_m_k": {"100 K": 0.43, "150 K": 0.667, "200 K": 0.85, "250 K": 0.99, "300 K": 1.1, "400 K": 1.25, "500 K": 1.34, "600 K": 1.4}}, "dielectric_response": {"method": "Perturbation theory in r²SCAN+rVV10 by our DFT code, on a shifted 2×2×2 mesh, with the ions' part from the harmonic modes at Γ. One soft mode can dominate that part in a cell.", "known_error": "These weren't themselves checked against measurements. In 356 oxide cells both constants were a median 2% above those of a method in VASP, whose static constant erred by about 25% against measured oxides. That one was 1.6 to 1.8 times too high for five of nine films with much La or Zr, and only 0.4 to 0.6 of the four highest measured constants, those of Nb₂O₅, SrTa₂O₆, LaLuO₃ and a bismuth borate.", "electronic_dielectric_constant": 3.15, "static_dielectric_constant": 6.05, "mean_born_charges_e": {"B": 2.08, "N": -2.2, "O": -1.83, "Si": 3.28}}, "notes_on_the_results": {"caution": ["In this cell, as last relaxed in r²SCAN+rVV10 by our DFT code, boron has only two neighbours within 2 Å at 1 of 8 sites. The learned potential's fast quench often leaves such atoms, which a real glass needn't have. In r²SCAN+rVV10, cells with them typically have a harmonic mode at 1,800 to 2,100 cm⁻¹, which cells without them lack."]}, "run_times": ["r²SCAN+rVV10 relaxation, perturbation theory with a field and Allen–Feldman sums in our DFT code (100 atoms): 382 s on 16 vCPUs (AMD EPYC)."]}